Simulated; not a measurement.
{"material": "amorphous SiO₂/largely crystalline HfO₂ with an oxide layer of 50% Be and 50% In", "family": "dipole layers between amorphous silica and largely crystalline hafnia", "design": {"dopant": "Be", "codopant": "In", "share": 50}, "added_cations_1e14_per_cm2": {"Be": 3.63, "In": 3.63}, "method": "Learned potentials made this structure. NEP89 quenched the two films, and PET-MAD relaxed them, and then, with every mass set to 25 u, melted the middle of the stack at 5000 K, held it at 3200 K for 4.5 ps, cooled it to 1400 K in 9 ps and then to 100 K, and relaxed it. r²SCAN at 500 eV (PAW, Γ point, dipole correction) then relaxed it for up to 12 steps, towards 0.12 eV/Å. Atoms tagged 0 stayed where the potentials put them, and those tagged 2 moved as one body. The undoped stacks' and crystalline oxides' values were calculated beforehand in the DFT code, with the same PAW files. A threshold shift is the vacuum step of a blank, which is the same stack with a layer of HfO₂, less this stack's.", "check_against_measurements": "This method missed its check: for six elements, differences between mean shifts were 0.32 V off, where 0.25 was allowed and predicting no change gives 0.44. That supports a large change's direction, and not its size. The other quantities are unchecked. No measured shift was compared for Be. No measured shift was compared for In.", "limits": "There is no silicon channel, gate metal or fixed charge, and the layer was put at the interface by hand. The potentials have no explicit long-range electrostatics. PET-MAD's energies favour large dipoles more than r²SCAN's do, so it probably exaggerates differences between layers. The slab's free faces can set its gap. The melt's height is fixed by an assumed volume for each oxide, which the added thickness mostly repeats.", "note": "This is one small glass. Its step scatters from glass to glass by 0.6 to 1.2 V, depending on the layer, so only the mean of many is a prediction. A state's shares are as the DFT code divides it among the atoms, and another division would give other shares.", "zero_of_the_shifts": "The blank only adds HfO₂ to HfO₂, which should shift nothing, yet its vacuum step lies 0.26 ± 0.05 V from that of the stack with no layer, for an unknown cause. So the zero of these shifts is unsure by about that much, and those from the blank were mostly more negative than the measured ones. This layer's mean shift is negative from the blank and positive from the stack with no layer, so the calculation doesn't show which way it moves a threshold.", "threshold_shift_of_all_cells_V": {"mean": -0.078, "standard_error": 0.077, "cells": 125, "mean_from_the_stack_with_no_layer": 0.182}, "r2SCAN": {"vacuum_step_hafnia_less_silica_eV": -2.237, "slab_gap_eV": 3.006, "highest_filled_state_shares": {"O": 0.94, "Si": 0.01, "Hf": 0.03, "In": 0.0, "Be": 0.02}, "lowest_empty_state_shares": {"O": 0.54, "Si": 0.03, "Hf": 0.07, "In": 0.35, "Be": 0.01}, "threshold_shift_V": 1.092, "largest_force_left_eV_per_angstrom": 0.167, "dopants": {"Be": {"effective_coordination_number": 3.41, "oxygen_bond_angstrom": 1.621, "share_of_its_oxygens_on_Si": 0.57, "share_of_its_oxygens_on_Hf": 0.5}, "In": {"effective_coordination_number": 4.8, "oxygen_bond_angstrom": 2.146, "share_of_its_oxygens_on_Si": 0.6, "share_of_its_oxygens_on_Hf": 0.53}}, "Si_O_Si_bridges": 39, "oxygens_on_one_Si": 18, "O_O_bonds": 0}, "structure_from_the_learned_potentials": {"cell_angstrom": [10.5, 10.5, 28.0], "elements": "O O O O O O O O O Si O O Si Si O Si Si Si O O O O O O O Si O O O O O Si O O O O O O O O O O Si Si Si O Si O O O Si O O O Si Si O O Si Si Si O Si O Si Si O O Si O Si Si O Hf O O Hf Hf Hf O O Hf Hf O O O O Hf O O O O Hf Hf Hf Hf Hf O O O O Hf Hf O O O Hf O Hf O O O Hf Hf O O Hf O O Hf O Hf O O O Hf Hf O O O O O O Hf O O O O O O O O O O O In O O O Be Be In In O In O Be O O O Be O", "tags": "011011101101010001010010001001110010000111001101111111010001000001001111211122121221111211221111112221122222122211212222221212211111221222121111111111111111111111", "positions_angstrom": [[2.528, 2.356, 7.702], [10.194, 7.683, 10.01], [0.376, 1.148, 12.664], [9.384, 2.866, 5.429], [0.305, 3.763, 12.346], [1.146, 5.775, 10.749], [6.989, 9.208, 15.5], [5.701, 1.542, 8.087], [4.21, 1.97, 10.2], [2.703, 9.448, 10.354], [9.777, 0.232, 5.699], [5.328, 5.699, 17.053], [1.121, 2.605, 8.476], [7.752, 2.088, 11.46], [4.651, 5.591, 5.159], [5.046, 5.304, 8.314], [5.757, 1.38, 6.474], [10.106, 9.28, 9.62], [10.267, 6.33, 7.515], [7.222, 0.604, 11.86], [6.161, 8.542, 7.817], [0.676, 4.146, 8.319], [3.268, 7.892, 18.805], [8.3, 8.687, 6.147], [2.06, 7.514, 8.3], [2.782, 2.344, 6.083], [2.447, 7.996, 10.946], [6.246, 7.569, 5.374], [6.214, 5.723, 7.282], [9.384, 6.132, 12.236], [1.124, 9.9, 9.832], [10.068, 6.237, 10.755], [2.756, 3.814, 5.395], [6.211, 10.37, 6.0], [6.904, 2.44, 10.169], [10.495, 1.789, 7.634], [9.468, 9.701, 8.153], [2.093, 6.323, 5.99], [4.251, 1.66, 5.861], [4.02, 9.312, 9.353], [1.141, 2.257, 10.056], [6.417, 8.872, 10.336], [6.706, 8.83, 6.32], [8.045, 3.649, 6.016], [2.751, 9.702, 15.607], [2.408, 2.516, 12.24], [3.29, 5.213, 5.978], [7.3, 8.735, 12.745], [9.289, 2.179, 11.007], [4.934, 6.716, 9.238], [3.663, 1.625, 11.683], [5.365, 4.059, 9.22], [9.001, 9.691, 10.774], [6.506, 1.374, 14.806], [1.117, 7.121, 7.029], [5.141, 0.85, 15.564], [1.428, 1.684, 5.434], [7.371, 4.934, 5.187], [9.78, 4.975, 8.281], [0.353, 2.324, 11.49], [6.162, 5.963, 5.676], [6.855, 2.518, 6.039], [9.676, 9.382, 6.583], [8.59, 4.231, 7.456], [10.389, 1.69, 6.003], [5.336, 8.328, 9.196], [3.717, 4.89, 7.508], [0.492, 8.458, 6.337], [7.452, 9.576, 11.367], [9.209, 5.285, 9.763], [5.511, 2.467, 9.395], [7.912, 8.757, 14.258], [3.636, 9.028, 22.841], [1.674, 6.388, 14.777], [1.683, 0.145, 14.771], [0.53, 7.728, 13.597], [1.887, 2.628, 22.41], [1.888, 7.877, 22.408], [10.467, 3.986, 16.723], [7.139, 6.588, 22.777], [3.339, 2.493, 18.233], [3.636, 5.213, 21.31], [5.388, 7.876, 22.409], [7.728, 8.05, 18.472], [5.554, 0.582, 17.103], [5.238, 8.695, 17.896], [7.088, 5.5, 19.097], [0.141, 10.463, 21.31], [4.416, 4.562, 14.88], [10.46, 5.293, 14.928], [0.135, 3.778, 22.834], [5.386, 9.343, 21.021], [1.91, 1.061, 18.599], [5.176, 1.67, 18.756], [5.146, 6.786, 18.701], [3.751, 4.071, 16.697], [7.127, 4.598, 17.158], [0.2, 5.238, 19.178], [0.138, 6.589, 22.777], [3.639, 1.338, 22.783], [1.888, 4.092, 21.019], [5.66, 3.24, 14.112], [7.022, 9.538, 17.489], [8.89, 9.347, 21.017], [1.89, 1.366, 20.829], [8.891, 6.618, 20.823], [8.887, 2.626, 22.403], [0.138, 9.03, 22.834], [9.108, 1.438, 18.646], [7.135, 3.777, 22.83], [5.384, 1.364, 20.823], [7.139, 1.337, 22.774], [9.144, 6.686, 18.702], [1.826, 6.537, 18.663], [5.387, 6.615, 20.825], [2.616, 10.122, 17.192], [5.386, 2.627, 22.404], [8.887, 4.095, 21.016], [8.893, 1.367, 20.821], [0.137, 5.212, 21.308], [1.89, 6.614, 20.825], [7.138, 10.46, 21.308], [0.151, 0.192, 19.216], [3.638, 3.78, 22.836], [0.463, 2.377, 17.976], [7.136, 5.212, 21.308], [3.638, 10.462, 21.314], [2.057, 5.575, 16.82], [1.873, 3.341, 15.879], [9.083, 9.971, 14.188], [3.655, 5.378, 19.139], [3.752, 0.117, 19.24], [1.89, 9.341, 21.017], [8.889, 7.879, 22.405], [7.117, 0.523, 19.124], [3.637, 6.587, 22.78], [0.138, 1.338, 22.78], [5.385, 4.093, 21.014], [9.001, 5.507, 17.088], [7.138, 9.028, 22.834], [5.7, 3.246, 17.677], [0.266, 7.7, 18.277], [7.279, 4.179, 15.106], [8.706, 0.29, 17.068], [2.253, 5.451, 13.243], [9.021, 4.315, 13.687], [3.098, 0.068, 11.519], [4.835, 2.044, 12.719], [4.306, 2.237, 15.486], [9.663, 7.004, 13.508], [1.444, 4.937, 12.089], [8.533, 1.194, 15.228], [1.6, 2.284, 14.174], [8.568, 3.067, 17.549], [0.496, 9.718, 13.304], [7.513, 3.12, 12.734], [3.773, 9.261, 18.257], [4.241, 10.128, 15.049], [8.559, 7.322, 14.477], [9.89, 2.722, 15.047], [1.919, 7.068, 9.842], [2.521, 8.143, 15.388]]}, "structure_after_r2SCAN": {"cell_angstrom": [10.5, 10.5, 28.0], "elements": "O O O O O O O O O Si O O Si Si O Si Si Si O O O O O O O Si O O O O O Si O O O O O O O O O O Si Si Si O Si O O O Si O O O Si Si O O Si Si Si O Si O Si Si O O Si O Si Si O Hf O O Hf Hf Hf O O Hf Hf O O O O Hf O O O O Hf Hf Hf Hf Hf O O O O Hf Hf O O O Hf O Hf O O O Hf Hf O O Hf O O Hf O Hf O O O Hf Hf O O O O O O Hf O O O O O O O O O O O In O O O Be Be In In O In O Be O O O Be O", "tags": "011011101101010001010010001001110010000111001101111111010001000001001111211122121221111211221111112221122222122211212222221212211111221222121111111111111111111111", "positions_angstrom": [[2.528, 2.356, 7.702], [10.426, 7.64, 10.006], [0.63, 0.918, 12.459], [9.384, 2.866, 5.429], [0.447, 3.586, 12.082], [1.269, 5.724, 10.613], [7.484, 9.159, 15.098], [5.701, 1.542, 8.087], [4.227, 2.034, 10.134], [2.728, 9.516, 10.268], [9.777, 0.232, 5.699], [5.936, 5.448, 16.726], [1.121, 2.605, 8.476], [7.85, 1.872, 11.35], [4.651, 5.591, 5.159], [5.046, 5.304, 8.314], [5.757, 1.38, 6.474], [10.183, 9.236, 9.548], [10.267, 6.33, 7.515], [7.365, 0.397, 11.851], [6.161, 8.542, 7.817], [0.676, 4.146, 8.319], [3.863, 7.586, 18.45], [8.3, 8.687, 6.147], [2.06, 7.514, 8.3], [2.782, 2.344, 6.083], [2.281, 8.179, 11.063], [6.246, 7.569, 5.374], [6.214, 5.723, 7.282], [9.69, 6.01, 12.295], [1.179, 9.94, 9.688], [10.194, 6.162, 10.773], [2.756, 3.814, 5.395], [6.211, 10.37, 6.0], [6.948, 2.284, 10.124], [10.495, 1.789, 7.634], [9.468, 9.701, 8.153], [2.093, 6.323, 5.99], [4.251, 1.66, 5.861], [4.009, 9.227, 9.308], [1.285, 2.175, 10.012], [6.401, 8.794, 10.34], [6.706, 8.83, 6.32], [8.045, 3.649, 6.016], [3.347, 9.41, 15.149], [2.73, 2.482, 12.341], [3.29, 5.213, 5.978], [7.614, 8.35, 12.548], [9.373, 1.879, 10.821], [4.924, 6.69, 9.246], [3.865, 1.602, 11.64], [5.479, 4.072, 9.202], [9.055, 9.55, 10.652], [7.02, 1.295, 14.514], [1.117, 7.121, 7.029], [5.681, 0.683, 15.214], [1.428, 1.684, 5.434], [7.371, 4.934, 5.187], [9.78, 4.975, 8.281], [0.385, 2.106, 11.355], [6.162, 5.963, 5.676], [6.855, 2.518, 6.039], [9.676, 9.382, 6.583], [8.59, 4.231, 7.456], [10.389, 1.69, 6.003], [5.351, 8.28, 9.184], [3.717, 4.89, 7.508], [0.492, 8.458, 6.337], [7.565, 9.38, 11.302], [9.242, 5.308, 9.773], [5.562, 2.478, 9.371], [8.401, 8.445, 13.97], [4.217, 8.614, 22.418], [2.351, 6.096, 14.408], [2.167, -0.212, 14.396], [1.029, 7.454, 13.635], [2.468, 2.213, 21.988], [2.468, 7.462, 21.985], [10.988, 3.744, 16.623], [7.719, 6.173, 22.354], [3.856, 2.154, 17.947], [4.217, 4.798, 20.887], [5.968, 7.461, 21.986], [8.083, 7.631, 18.06], [6.101, 0.308, 16.735], [5.742, 8.405, 17.381], [7.694, 5.14, 18.771], [0.721, 10.048, 20.887], [4.717, 4.434, 14.667], [10.951, 5.174, 14.606], [0.715, 3.364, 22.411], [5.966, 8.928, 20.598], [2.452, 0.686, 18.196], [5.688, 1.354, 18.386], [5.768, 6.56, 18.3], [4.214, 3.863, 16.53], [7.654, 4.271, 16.864], [0.763, 4.821, 18.648], [0.718, 6.174, 22.354], [4.219, 0.924, 22.36], [2.468, 3.677, 20.596], [6.004, 3.145, 13.869], [7.542, 9.252, 17.091], [9.47, 8.932, 20.594], [2.47, 0.951, 20.406], [9.471, 6.203, 20.4], [9.468, 2.211, 21.98], [0.719, 8.615, 22.412], [9.669, 1.061, 18.245], [7.715, 3.362, 22.407], [5.964, 0.949, 20.4], [7.719, 0.922, 22.351], [9.629, 6.395, 18.315], [2.39, 6.285, 18.283], [5.968, 6.2, 20.402], [3.185, 9.773, 16.759], [5.966, 2.212, 21.981], [9.467, 3.68, 20.593], [9.473, 0.952, 20.398], [0.717, 4.797, 20.886], [2.47, 6.199, 20.402], [7.718, 10.046, 20.885], [0.721, -0.217, 18.802], [4.218, 3.365, 22.413], [0.978, 2.022, 17.71], [7.717, 4.797, 20.885], [4.218, 10.047, 20.891], [2.64, 5.393, 16.48], [2.306, 3.089, 15.736], [9.605, 9.586, 13.712], [4.215, 5.015, 18.678], [4.299, -0.254, 18.828], [2.471, 8.926, 20.594], [9.469, 7.464, 21.982], [7.692, 0.108, 18.737], [4.218, 6.172, 22.357], [0.718, 0.923, 22.357], [5.965, 3.678, 20.591], [9.493, 5.232, 16.722], [7.718, 8.613, 22.411], [6.214, 2.975, 17.432], [0.777, 7.409, 18.046], [7.662, 4.034, 14.838], [9.254, -0.013, 16.639], [2.678, 5.203, 12.785], [9.376, 4.123, 13.513], [3.22, 0.075, 11.426], [5.19, 1.888, 12.522], [4.83, 2.07, 15.291], [10.257, 6.561, 13.834], [1.668, 4.71, 11.806], [9.041, 0.803, 14.726], [1.845, 1.945, 14.083], [9.114, 2.79, 17.345], [1.086, 9.324, 12.828], [7.776, 2.997, 12.536], [4.304, 8.948, 17.798], [4.77, 10.02, 14.602], [8.983, 7.082, 14.518], [10.301, 2.469, 14.818], [1.766, 7.152, 9.845], [3.322, 7.844, 14.898]]}, "run_times": ["melt and quench of 2 cells with the learned potential PET-MAD, 64 runs (162 atoms): 2,107 to 5,176 s each on 4 vCPUs (AMD EPYC, Intel Xeon).", "r²SCAN relaxation, 128 runs (162 atoms): 114 to 849 s each on 16 vCPUs (AMD EPYC, Intel Xeon).", "HSE06 single point, 4 runs (162 atoms): 663 to 802 s each on 16 vCPUs (Intel Xeon)."]}